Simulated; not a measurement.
{"formula": "CsBSe3", "space_group": "P2_1/c", "property": "spin–orbit splittings at the band edges", "method": {"name": "r²SCAN with spin–orbit coupling", "program": "dft", "known_error": "In our tests on 11 semiconductors with no atom heavier than tellurium, r²SCAN's split-off energies were typically 5% under the measured ones (in Carrier and Wei, arXiv:cond-mat/0403409), while its gaps are usually too narrow, and its spin splittings have had only one test against measurement (Sakano et al., arXiv:1205.3005)."}, "notes": ["The bands, and so the gap, were made self-consistent with spin–orbit coupling, with no atom moved.", "The crystal has an inversion, which with time reversal keeps every level twofold, so no band's spins are split.", "Coordinates of k are in the reciprocal axes of the conventional cell.", "The remaining notes are on the crystal's structure and ground state.", "The gap in r²SCAN+rVV10 is typically 20 to 30% too narrow, by our tests."], "values": {"r²SCAN_gap_without_the_coupling_eV": 1.98, "r²SCAN_gap_with_the_coupling_eV": 1.98, "valence_top_at": "near k = (0.06, 0, −0.15)", "conduction_bottom_at": "near k = (0.21, 0, 0.33)", "valence_spin_splitting_meV": 0, "valence_spin_splitting_coefficient_α_eV_Å": 0, "conduction_spin_splitting_meV": 0, "conduction_spin_splitting_coefficient_α_eV_Å": 0}, "structure": {"cell": {"a": 7.515, "b": 12.747, "c": 6.162, "beta": 107.02}, "sites": [["Cs", "4e", 0.241, 0.0768, 0.2879], ["B", "4e", 0.2011, 0.7297, 0.1542], ["Se", "4e", 0.0437, 0.6935, 0.8315], ["Se", "4e", 0.2959, 0.5923, 0.3189], ["Se", "4e", 0.4382, 0.6824, 0.6622]], "relaxed_in": "r²SCAN+rVV10", "starting_structure": "a measured one from the Crystallography Open Database"}, "ground_state": {"method": "r²SCAN+rVV10", "program": "dft", "energy_above_hull_meV_per_atom": 0, "magnetic_order": "none"}, "notes_on_the_results": {"notes": ["Without the coupling, neither edge is a threefold level that lies clear of the other bands, so no split-off energy is given."]}, "run_times": {"this_property": ["r²SCAN single point (20 atoms, 20 k-points): 19 s on 4 vCPUs (AMD EPYC).", "r²SCAN single point (20 atoms, 90 k-points): 15 s on 16 vCPUs (AMD EPYC).", "r²SCAN single point with band energies, 2 runs (20 atoms, 20 k-points): 17 s (bands at 48 k-points) and 22 s (bands at 60 k-points) on 16 vCPUs (AMD EPYC).", "r²SCAN single point with band energies, 2 runs (20 atoms, 20 k-points, bands at 11 k-points): 25 to 26 s each on 4 vCPUs (AMD EPYC).", "r²SCAN+SOC single point with band energies (20 atoms, 20 k-points, with a search for the band edges over many further k-points): 34 s on 16 vCPUs (AMD EPYC).", "Together these used 28 vCPU-minutes."]}}